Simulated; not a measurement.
{"formula": "PtSn", "space_group": "P6_3/mmc", "property": "relaxed structure and ground state", "method": {"name": "PBE", "program": "VASP 6.6.1", "in_general": "The crystal is relaxed with density functional theory in VASP, a plane-wave PAW code, using PBE, a GGA functional, with spin. DFT starts from a learned potential's guess (PET-MAD or PET-OMat) where that lies near the starting structure, and from the starting structure too where the guess goes far. A few collinear magnetic orders are tried wherever a moment survives, and the relaxation keeps the starting symmetry unless such an order lowers it. All this is at 0 K, for perfectly ordered crystals, without zero-point energy, spin–orbit coupling, a Hubbard U or long-range dispersion forces. VASP gives the energies, forces and stresses, and our own optimiser moves the atoms and the cell, with the stress corrected for the finite cutoff."}, "values": {"volume_Å3_per_atom": 20.88, "density_g_per_cm3": 12.48, "formation_energy_eV_per_atom": -0.569, "band_gap_eV": 0.0, "magnetic_order": "none"}, "structure": {"cell": {"a": 4.184, "c": 5.511}, "sites": [["Pt", "2a", 0, 0, 0], ["Sn", "2c", "1/3", "2/3", 0.25]], "relaxed_in": "PBE", "starting_structure": "a measured one from the Crystallography Open Database", "before_relaxation": {"space_group": "P6_3/mmc", "cell": {"a": 4.108, "c": 5.45}, "sites": [["Pt", "2a", 0, 0, 0], ["Sn", "2c", "1/3", "2/3", 0.25]]}}, "measured": ["Measured at an unlisted temperature: a = 4.108 Å and c = 5.450 Å (Durussel et al., Journal of Alloys and Compounds 215, 175, 1994; COD 1539840). The relaxed volume is 4.9% larger."], "notes_on_the_results": {"notes": ["Relaxed PtSn: space group P6_3/mmc, 4 atoms in the primitive cell, 20.88 Å³ per atom, 12.48 g/cm³", "Neighbours: Pt has 2 Pt at 2.76 Å and 6 Sn at 2.78 Å. Sn has 6 Pt at 2.78 Å. The shortest Sn–Sn distance is 3.66 Å.", "Formation energy: −0.569 eV per atom, from fcc Pt (space group Fm-3m) and grey Sn (space group Fd-3m).", "Magnetism: no moments. No lower state came from starting with parallel spins.", "Band gap (PBE): none, so it is a metal. The density of states at the Fermi level, averaged over about 0.1 eV, is 0.38 per eV per atom."]}, "run_times": {"this_calculation": ["VASP, PBE single point, 3 runs (4 atoms, light settings): from 17 s (100 k-points, spin-polarised) to 19 s (384 k-points) on 16 vCPUs, summing to 55 s.", "The learned potential PET-OMat, finite-difference Hessian to precondition DFT's relaxation, 2 runs (4 atoms): 7 to 14 s each on 4 vCPUs.", "VASP, PBE relaxation, 2 runs (4 atoms, 3 steps): 30 s (294 k-points) and 94 s (1,690 k-points) on 16 vCPUs.", "VASP, PBE single point with band energies (4 atoms, 700 k-points, bands at 146 k-points): 40 s on 16 vCPUs (Intel Xeon).", "Together these used 60 vCPU-minutes."]}}